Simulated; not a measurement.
{"material": "amorphous SiO₂/largely crystalline HfO₂ with an oxide layer of 75% C and 25% Dy", "family": "dipole layers between amorphous silica and largely crystalline hafnia", "design": {"dopant": "Dy", "codopant": "C", "share": 75}, "added_cations_1e14_per_cm2": {"C": 5.44, "Dy": 1.81}, "method": "Learned potentials made this structure. NEP89 quenched the two films, and PET-MAD relaxed them, and then, with every mass set to 25 u, melted the middle of the stack at 5000 K, held it at 3200 K for 4.5 ps, cooled it to 1400 K in 9 ps and then to 100 K, and relaxed it. r²SCAN in our DFT code at 500 eV (PAW, Γ point, dipole correction) then relaxed it for up to 12 steps, towards 0.12 eV/Å. Atoms tagged 0 stayed where the potentials put them, and those tagged 2 moved as one body. The undoped stacks' and crystalline oxides' values were calculated beforehand in our DFT code, with the same PAW files. A threshold shift is the vacuum step of a blank, which is the same stack with a layer of HfO₂, less this stack's. The learned potential is poor for open 4f shells, so it melted Y in place of Dy, and only the DFT relaxation tells the two apart. There Dy is trivalent, with its 4f electrons held in the core, so their levels are left out of the gap. In trials with C alone, no chain of bonds joined the silica to the hafnia in 12 of 16 cells. The shift of such a cell is that of two separate faces with the oxide between them, and not of a bonded gate stack. About half of the carbon was free CO₂.", "check_against_measurements": "This method missed its check: for six elements, differences between mean shifts were 0.32 V off, where 0.25 was allowed and predicting no change gives 0.44. That supports a large change's direction, and not its size. The other quantities are unchecked. No measured shift was compared for C. Measured with Dy alone, in other stacks: about −0.25 V from a 1 nm cap, of which an unknown share reached the interface (Van Elshocht et al., Journal of Vacuum Science and Technology B 27, 209, 2009).", "limits": "There is no silicon channel, gate metal or fixed charge, and the layer was put at the interface by hand. The potentials have no explicit long-range electrostatics. PET-MAD's energies favour large dipoles more than r²SCAN's do, so it probably exaggerates differences between layers. The slab's free faces can set its gap. The melt's height is fixed by an assumed volume for each oxide, which the added thickness mostly repeats.", "note": "This is one small glass. Its step scatters from glass to glass by 0.6 to 1.2 V, depending on the layer, so only the mean of many is a prediction. A state's shares are as our DFT code divides it among the atoms, and another division would give other shares.", "caution": "Some of these results are doubtful; see the notes after them.", "zero_of_the_shifts": "The blank only adds HfO₂ to HfO₂, which should shift nothing, yet its vacuum step lies 0.26 ± 0.05 V from that of the stack with no layer, for an unknown cause. So the zero of these shifts is unsure by about that much, and those from the blank were mostly more negative than the measured ones.", "r2SCAN": {"vacuum_step_hafnia_less_silica_eV": -0.537, "slab_gap_eV": 4.087, "highest_filled_state_shares": {"O": 0.95, "Si": 0.0, "Hf": 0.02, "Dy": 0.02, "C": 0.01}, "lowest_empty_state_shares": {"O": 0.44, "Si": 0.0, "Hf": 0.09, "Dy": 0.05, "C": 0.42}, "threshold_shift_V": -0.431, "largest_force_left_eV_per_angstrom": 4.083, "dopants": {"C": {"effective_coordination_number": 2.43, "oxygen_bond_angstrom": 1.238, "share_of_its_oxygens_on_Si": 0.13, "share_of_its_oxygens_on_Hf": 0.33}, "Dy": {"effective_coordination_number": 5.04, "oxygen_bond_angstrom": 2.255, "share_of_its_oxygens_on_Si": 0.27, "share_of_its_oxygens_on_Hf": 0.45}}, "Si_O_Si_bridges": 46, "oxygens_on_one_Si": 4, "O_O_bonds": 0}, "structure_from_the_learned_potentials": {"cell_angstrom": [10.5, 10.5, 30.0], "elements": "O O O Si O O Si O O Si Si Si O O Si Si O Si O Si O Si Si Si O O Si O Si O O O Si Si O O Si O O Si O O Si O O O O O O O O O O Si O Si Si O O Si O O O O O O O O Si O O O O Hf Hf O O O O O O O O Hf Hf O O Hf O O O Hf O O O O Hf Hf O O O O Hf O Hf O O O Hf O Hf Hf O O O O O Hf Hf Hf O O O Hf Hf O O Hf O Hf O O O Hf O Hf O O O O Hf O Hf O Dy O C O O C O O O O C O O O O O C C O C O O Dy", "tags": "01101111001111000100001000001101110101111011110100001100111001111000101021211221222121121211111111222211122221221211122112212211122222112112221111111111111111111111111", "positions_angstrom": [[9.99, 1.163, 5.318], [4.204, 1.942, 11.204], [4.921, 10.032, 12.379], [6.334, 0.602, 7.107], [10.407, 8.356, 9.24], [7.175, 5.722, 12.342], [6.924, 4.148, 11.885], [0.57, 9.282, 11.445], [8.33, 4.993, 7.81], [7.31, 4.896, 9.074], [10.43, 1.739, 9.217], [4.062, 8.788, 9.607], [8.577, 9.816, 10.566], [0.61, 2.709, 10.306], [10.016, 8.405, 7.698], [2.273, 7.023, 6.928], [2.165, 5.665, 6.03], [7.582, 6.972, 11.327], [5.89, 4.426, 8.394], [10.462, 2.546, 6.107], [2.137, 4.033, 8.099], [7.879, 7.685, 5.884], [9.306, 3.118, 13.51], [8.198, 4.75, 6.193], [9.816, 9.944, 7.197], [5.176, 10.099, 6.555], [4.969, 8.501, 6.777], [7.59, 0.715, 6.089], [3.922, 3.518, 11.385], [7.404, 6.359, 9.824], [8.616, 7.689, 7.322], [9.436, 3.59, 15.006], [1.007, 3.847, 11.378], [9.469, 9.104, 11.718], [2.608, 6.528, 8.453], [7.428, 3.898, 10.369], [9.007, 10.452, 5.872], [9.607, 1.478, 13.203], [3.748, 4.502, 10.088], [7.741, 0.492, 9.849], [4.58, 10.308, 9.819], [3.49, 7.952, 6.333], [5.117, 8.384, 12.268], [9.063, 7.523, 11.708], [8.842, 1.627, 9.533], [2.464, 3.594, 12.116], [8.546, 9.016, 5.121], [10.345, 3.914, 12.498], [6.987, 0.029, 8.472], [0.841, 7.789, 6.977], [8.214, 6.169, 5.35], [1.482, 3.083, 5.746], [4.194, 7.922, 10.972], [5.08, 0.585, 11.138], [6.249, 7.796, 6.039], [5.566, 3.624, 6.995], [2.447, 5.112, 9.279], [6.624, 8.21, 11.64], [0.763, 0.374, 9.358], [2.477, 4.132, 6.514], [10.492, 2.224, 7.689], [5.293, 4.045, 12.181], [6.628, 1.036, 10.898], [2.464, 8.957, 9.378], [4.942, 7.462, 13.548], [5.664, 2.043, 7.308], [4.088, 3.887, 6.367], [4.992, 8.235, 8.366], [1.004, 9.381, 9.881], [6.736, 4.058, 5.946], [1.262, 5.168, 10.413], [9.41, 3.754, 5.763], [3.589, 0.422, 22.866], [9.027, 0.505, 20.683], [2.176, 5.679, 23.35], [2.446, 0.456, 19.219], [2.425, 9.208, 21.166], [8.797, 2.18, 24.83], [8.799, 9.176, 24.831], [2.471, 5.652, 21.236], [1.061, 0.43, 23.065], [6.312, 3.931, 23.066], [0.739, 9.18, 24.877], [6.443, 5.777, 19.624], [10.093, 0.429, 24.458], [10.272, 5.668, 20.997], [1.455, 8.046, 14.048], [2.177, 9.179, 23.351], [7.269, 5.881, 15.822], [8.798, 5.681, 24.833], [2.552, 3.871, 19.351], [1.282, 5.526, 19.63], [7.7, 2.31, 20.94], [10.477, 0.551, 19.2], [5.201, 7.428, 19.166], [7.036, 2.972, 17.136], [3.796, 7.436, 20.735], [9.049, 3.954, 20.65], [8.84, 7.424, 22.873], [3.547, 9.177, 24.824], [8.841, 0.425, 22.874], [0.738, 2.18, 24.878], [1.218, 9.325, 19.416], [4.978, 9.133, 21.053], [6.215, 1.996, 19.144], [6.313, 0.432, 23.065], [3.588, 3.926, 22.867], [1.06, 3.929, 23.062], [4.84, 7.429, 24.452], [7.701, 9.205, 21.221], [7.429, 9.18, 23.358], [2.175, 2.18, 23.35], [7.644, 0.406, 19.227], [5.986, 2.18, 24.879], [2.208, 5.539, 17.211], [4.966, 2.092, 20.81], [2.463, 2.118, 21.247], [4.84, 0.428, 24.451], [10.093, 3.929, 24.456], [1.188, 2.176, 19.674], [4.961, 5.728, 21.062], [1.062, 7.428, 23.064], [6.314, 7.431, 23.067], [3.984, 3.906, 20.768], [4.84, 3.929, 24.451], [5.987, 5.679, 24.879], [7.683, 5.684, 21.256], [6.417, 9.142, 19.587], [5.474, 4.012, 19.299], [7.427, 2.18, 23.357], [3.546, 2.177, 24.821], [3.547, 5.68, 24.822], [0.74, 5.678, 24.877], [10.093, 7.428, 24.456], [0.06, 3.848, 19.099], [9.071, 7.381, 20.762], [3.59, 7.425, 22.866], [7.133, 9.326, 17.084], [10.197, 9.071, 20.709], [8.838, 3.928, 22.874], [7.428, 5.68, 23.359], [5.987, 9.182, 24.878], [3.834, 0.368, 20.73], [10.044, 6.659, 16.693], [8.662, 4.668, 16.733], [5.166, 0.233, 19.13], [8.728, 0.518, 13.545], [8.05, 4.601, 18.988], [2.281, 7.403, 19.327], [10.376, 7.381, 17.644], [9.136, 9.786, 13.167], [4.217, 6.34, 16.397], [7.714, 7.487, 19.304], [0.379, 8.555, 17.587], [3.214, 5.934, 16.801], [8.978, 0.136, 16.568], [7.764, 3.313, 12.946], [5.018, 2.208, 17.345], [5.43, 3.66, 15.675], [10.227, 2.226, 21.06], [8.061, 9.991, 16.814], [5.8, 2.962, 16.664], [7.708, 0.695, 14.143], [1.85, 6.968, 14.149], [10.264, 6.87, 18.884], [2.25, 5.88, 14.271], [5.786, 5.639, 14.511]]}, "structure_after_r2SCAN": {"cell_angstrom": [10.5, 10.5, 30.0], "elements": "O O O Si O O Si O O Si Si Si O O Si Si O Si O Si O Si Si Si O O Si O Si O O O Si Si O O Si O O Si O O Si O O O O O O O O O O Si O Si Si O O Si O O O O O O O O Si O O O O Hf Hf O O O O O O O O Hf Hf O O Hf O O O Hf O O O O Hf Hf O O O O Hf O Hf O O O Hf O Hf Hf O O O O O Hf Hf Hf O O O Hf Hf O O Hf O Hf O O O Hf O Hf O O O O Hf O Hf O Dy O C O O C O O O O C O O O O O C C O C O O Dy", "tags": "01101111001111000100001000001101110101111011110100001100111001111000101021211221222121121211111111222211122221221211122112212211122222112112221111111111111111111111111", "positions_angstrom": [[9.99, 1.163, 5.318], [4.175, 1.995, 11.104], [4.924, 10.125, 12.324], [6.334, 0.602, 7.107], [10.392, 8.353, 9.238], [7.151, 5.764, 12.386], [6.903, 4.189, 11.892], [0.594, 9.232, 11.429], [8.33, 4.993, 7.81], [7.31, 4.896, 9.074], [10.438, 1.739, 9.213], [4.051, 8.822, 9.581], [8.585, 9.854, 10.586], [0.648, 2.714, 10.269], [10.016, 8.405, 7.698], [2.273, 7.023, 6.928], [2.165, 5.665, 6.03], [7.551, 6.981, 11.328], [5.89, 4.426, 8.394], [10.462, 2.546, 6.107], [2.137, 4.033, 8.099], [7.879, 7.685, 5.884], [9.303, 3.143, 13.428], [8.198, 4.75, 6.193], [9.816, 9.944, 7.197], [5.176, 10.099, 6.555], [4.969, 8.501, 6.777], [7.59, 0.715, 6.089], [3.916, 3.564, 11.346], [7.373, 6.369, 9.825], [8.616, 7.689, 7.322], [9.491, 3.674, 14.89], [1.012, 3.868, 11.336], [9.488, 9.105, 11.708], [2.608, 6.528, 8.453], [7.452, 3.941, 10.382], [9.007, 10.452, 5.872], [9.611, 1.502, 13.236], [3.733, 4.56, 10.065], [7.747, 0.51, 9.837], [4.563, 10.342, 9.768], [3.49, 7.952, 6.333], [5.105, 8.488, 12.233], [9.029, 7.544, 11.697], [8.846, 1.649, 9.526], [2.46, 3.627, 12.084], [8.546, 9.016, 5.121], [10.322, 3.93, 12.405], [6.987, 0.029, 8.472], [0.841, 7.789, 6.977], [8.214, 6.169, 5.35], [1.482, 3.083, 5.746], [4.158, 7.994, 10.972], [5.067, 0.654, 11.069], [6.249, 7.796, 6.039], [5.566, 3.624, 6.995], [2.425, 5.125, 9.264], [6.598, 8.236, 11.605], [0.75, 0.366, 9.368], [2.477, 4.132, 6.514], [10.492, 2.224, 7.689], [5.279, 4.096, 12.093], [6.61, 1.103, 10.825], [2.456, 8.968, 9.327], [4.898, 7.632, 13.551], [5.664, 2.043, 7.308], [4.088, 3.887, 6.367], [4.992, 8.235, 8.366], [1.003, 9.371, 9.867], [6.736, 4.058, 5.946], [1.232, 5.191, 10.379], [9.41, 3.754, 5.763], [3.25, 0.568, 22.069], [8.701, 0.596, 19.896], [1.837, 5.825, 22.554], [2.117, 0.621, 18.4], [2.062, 9.353, 20.329], [8.458, 2.326, 24.034], [8.46, 9.322, 24.035], [2.124, 5.801, 20.44], [0.722, 0.576, 22.269], [5.973, 4.077, 22.269], [0.4, 9.326, 24.081], [6.097, 5.895, 18.613], [9.754, 0.575, 23.661], [9.92, 5.82, 20.176], [1.718, 8.899, 13.967], [1.838, 9.325, 22.554], [6.714, 5.85, 16.379], [8.459, 5.827, 24.036], [2.183, 4.057, 18.508], [0.912, 5.679, 18.846], [7.378, 2.361, 20.281], [10.147, 0.671, 18.407], [4.814, 7.639, 18.337], [7.022, 2.987, 16.462], [3.452, 7.568, 19.912], [8.737, 4.041, 19.977], [8.501, 7.57, 22.077], [3.208, 9.323, 24.027], [8.502, 0.57, 22.078], [0.399, 2.326, 24.082], [0.885, 9.473, 18.595], [4.607, 9.276, 20.288], [5.947, 2.157, 18.416], [5.974, 0.578, 22.269], [3.248, 4.072, 22.071], [0.72, 4.075, 22.266], [4.501, 7.575, 23.656], [7.369, 9.341, 20.446], [7.09, 9.326, 22.562], [1.836, 2.326, 22.554], [7.329, 0.519, 18.461], [5.647, 2.325, 24.082], [1.349, 5.508, 16.23], [4.635, 2.27, 20.057], [2.114, 2.282, 20.424], [4.501, 0.574, 23.654], [9.754, 4.074, 23.66], [0.845, 2.313, 18.845], [4.61, 5.877, 20.129], [0.723, 7.574, 22.268], [5.975, 7.577, 22.271], [3.642, 4.065, 19.942], [4.501, 4.075, 23.655], [5.648, 5.825, 24.083], [7.314, 5.861, 20.433], [6.024, 9.291, 18.84], [5.05, 4.113, 18.415], [7.088, 2.326, 22.561], [3.206, 2.323, 24.024], [3.208, 5.826, 24.026], [0.401, 5.824, 24.081], [9.754, 7.574, 23.66], [-0.336, 3.996, 18.249], [8.651, 7.494, 20.004], [3.25, 7.571, 22.069], [6.268, 9.516, 16.342], [9.858, 9.126, 19.819], [8.499, 4.074, 22.078], [7.089, 5.826, 22.563], [5.648, 9.327, 24.082], [3.489, 0.548, 19.94], [9.496, 7.003, 15.641], [8.705, 4.787, 16.528], [4.843, 0.422, 18.393], [8.689, 0.548, 13.383], [7.593, 4.44, 18.43], [1.888, 7.496, 18.486], [9.935, 7.484, 16.712], [9.223, 9.81, 13.16], [3.691, 5.724, 15.881], [7.367, 7.674, 18.515], [0.008, 8.606, 16.831], [2.51, 5.596, 16.016], [8.551, -0.358, 16.014], [7.774, 3.308, 12.878], [4.984, 2.215, 16.447], [5.596, 3.681, 14.851], [9.924, 2.346, 20.244], [7.404, 9.873, 16.182], [5.854, 2.959, 15.88], [7.527, 0.692, 13.678], [1.825, 7.736, 13.744], [9.803, 6.712, 17.812], [1.923, 6.554, 13.548], [5.725, 5.861, 14.541]]}, "notes_on_the_results": {"known_limit": "Where our DFT code holds a lanthanide's 4f shell in the core, it uses pslibrary's PAW files with an added f projector. That projector was set by agreement with VASP, so a repeat in VASP isn't wholly independent. "}, "run_times": ["melt and quench of 2 cells with the learned potential PET-MAD, 64 runs (167 atoms): 2,157 to 5,094 s each on 4 vCPUs (AMD EPYC, Intel Xeon).", "r²SCAN relaxation in our DFT code, 122 runs (167 atoms): 182 to 1,385 s each on 16 vCPUs (AMD EPYC, Intel Xeon).", "HSE06 single point in our DFT code, 4 runs (167 atoms): 470 to 719 s each on 16 vCPUs (AMD EPYC).", "r²SCAN relaxation in our DFT code (167 atoms): 643 s on 16 vCPUs (AMD EPYC)."]}